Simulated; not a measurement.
{"formula": "BaSrAg2As2", "space_group": "P-3m1", "property": "dielectric response", "method": {"name": "r²SCAN perturbation theory for the field, and r²SCAN+rVV10 finite displacements for the vibrations, at 0 K", "program": "dft", "known_error": "In our tests against measurements, in r²SCAN, electronic permittivities were typically 5% off (81 crystals)."}, "caution": "Some of these results are doubtful; see the notes after them.", "structure": {"cell": {"a": 4.565, "c": 8.581}, "sites": [["Ba", "1a", 0, 0, 0], ["Sr", "1b", 0, 0, 0.5], ["Ag", "2d", "1/3", "2/3", 0.2671], ["As", "2d", "1/3", "2/3", 0.7402]], "relaxed_in": "r²SCAN+rVV10", "starting_structure": "a calculated one from the Open Quantum Materials Database"}, "values": {"static_permittivity": null, "electronic_permittivity": null, "ionic_permittivity": null, "refractive_index": null, "principal_refractive_indices": null, "birefringence": null, "reflectance_below_the_gap": null, "electronic_polarisability_Å3_per_formula_unit": null, "static_permittivity_tensor": null, "electronic_permittivity_tensor": null, "born_charges_e": null, "infrared_active_frequencies_cm-1": null, "permittivity_that_each_adds": null, "other_optical_frequencies_cm-1": null, "highest_polar_longitudinal_frequency_cm-1": null}, "ground_state": {"method": "r²SCAN+rVV10", "program": "dft", "energy_above_hull_meV_per_atom": 0, "magnetic_order": "none"}, "notes_on_the_results": {"notes": ["The numbers that follow are only as calculated, and are too unsure to count as results. In r²SCAN+rVV10 the least direct gap is only 0.28 eV, under our limit of 0.3 eV, below which the response to a field may not be converged.", "Electronic permittivity ε∞, with the ions held: 15.41 in the plane of a and b and 8.77 along c, with a mean of 13.20. Well below the gap and above the vibrations, the mean gives a refractive index of 3.633, and the birefringence is 0.964, with the lower index for a field along c. The least direct gap is only 0.28 eV in r²SCAN+rVV10, whose gaps are usually too narrow, so the electronic permittivity and the figures that grow with it may be too large. In our tests r²SCAN's ε∞ was 7% above measurement in GaAs, but 29% in Cu₂O, whose band edge has d states.", "Born charges in e, as means over directions: Ba +2.69 (principal values +2.41, +2.41 and +3.25), Sr +2.43, Ag +0.80 (principal values −0.03, +1.21 and +1.21), As −3.36 (principal values −3.58, −3.58 and −2.91).", "Static permittivity, with the ions free and the cell held: 22.8 in the plane of a and b and 26.3 along c, with a mean of 23.9. Of the 10.7 that the ions add to the mean permittivity, 4.02 comes from the vibration at 65 cm⁻¹ (kinetic energy 63% As and 36% Ag), 2.72 from that at 168 cm⁻¹ (66% As and 33% Ag) and 1.79 from that at 109 cm⁻¹ (64% Sr and 24% Ag). The polar vibrations' mean frequency, weighted by what each adds and taken over inverse squares, is 87 cm⁻¹.", "Optical vibrations at Γ, without the longitudinal shift, in cm⁻¹: 65*, 68 (×2), 76, 77* (×2), 109* (×2), 109, 110*, 149*, 168* (×2), 173 (×2). Those marked * are infrared-active. The lowest optical vibration's kinetic energy is 63% As and 36% Ag, and the highest one's 68% As and 32% Ag. With the field that a long polar wave brings, the highest frequency in any direction is 191 cm⁻¹, and that vibration's kinetic energy is 72% As and 22% Ag.", "The remaining notes are on the crystal's structure and ground state.", "In r²SCAN+rVV10, a gap as narrow as this crystal's is often half the real one, or less."]}, "run_times": {"this_property": ["r²SCAN+rVV10 finite-difference Γ-point phonons with their ground state (6 atoms, 320 k-points): 32 s on 16 vCPUs (Intel Xeon).", "r²SCAN DFPT permittivity and Born charges with their ground state (6 atoms, 320 k-points, further k-points of its own for the field's response): 58 s on 16 vCPUs (Intel Xeon).", "Together these used 24 vCPU-minutes."]}}